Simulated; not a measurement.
{"material": "amorphous SiO₂/largely crystalline HfO₂ with an oxide layer of 50% Mg and 50% Nb", "family": "dipole layers between amorphous silica and largely crystalline hafnia", "design": {"dopant": "Nb", "codopant": "Mg", "share": 50}, "added_cations_1e14_per_cm2": {"Mg": 3.63, "Nb": 3.63}, "method": "Learned potentials made this structure. NEP89 quenched the two films, and PET-MAD relaxed them, and then, with every mass set to 25 u, melted the middle of the stack at 5000 K, held it at 3200 K for 4.5 ps, cooled it to 1400 K in 9 ps and then to 100 K, and relaxed it. r²SCAN at 500 eV (PAW, Γ point, dipole correction) then relaxed it for up to 12 steps, towards 0.12 eV/Å. Atoms tagged 0 stayed where the potentials put them, and those tagged 2 moved as one body. The undoped stacks' and crystalline oxides' values were calculated beforehand in the DFT code, with the same PAW files. A threshold shift is the vacuum step of a blank, which is the same stack with a layer of HfO₂, less this stack's.", "check_against_measurements": "This method missed its check: for six elements, differences between mean shifts were 0.32 V off, where 0.25 was allowed and predicting no change gives 0.44. That supports a large change's direction, and not its size. The other quantities are unchecked. No measured shift was compared for Nb.", "limits": "There is no silicon channel, gate metal or fixed charge, and the layer was put at the interface by hand. The potentials have no explicit long-range electrostatics. PET-MAD's energies favour large dipoles more than r²SCAN's do, so it probably exaggerates differences between layers. The slab's free faces can set its gap. The melt's height is fixed by an assumed volume for each oxide, which the added thickness mostly repeats.", "note": "This is one small glass. Its step scatters from glass to glass by 0.6 to 1.2 V, depending on the layer, so only the mean of many is a prediction. A state's shares are as the DFT code divides it among the atoms, and another division would give other shares.", "zero_of_the_shifts": "The blank only adds HfO₂ to HfO₂, which should shift nothing, yet its vacuum step lies 0.26 ± 0.05 V from that of the stack with no layer, for an unknown cause. So the zero of these shifts is unsure by about that much, and those from the blank were mostly more negative than the measured ones. This layer's mean shift is negative from the blank and positive from the stack with no layer, so the calculation doesn't show which way it moves a threshold.", "threshold_shift_of_all_cells_V": {"mean": -0.062, "standard_error": 0.082, "cells": 128, "mean_from_the_stack_with_no_layer": 0.203}, "r2SCAN": {"vacuum_step_hafnia_less_silica_eV": -1.559, "slab_gap_eV": 3.709, "highest_filled_state_shares": {"Si": 0.01, "O": 0.96, "Hf": 0.01, "Nb": 0.01, "Mg": 0.01}, "lowest_empty_state_shares": {"Si": 0.0, "O": 0.3, "Hf": 0.07, "Nb": 0.62, "Mg": 0.0}, "threshold_shift_V": -0.282, "largest_force_left_eV_per_angstrom": 0.066, "dopants": {"Mg": {"effective_coordination_number": 4.34, "oxygen_bond_angstrom": 2.043, "share_of_its_oxygens_on_Si": 0.2, "share_of_its_oxygens_on_Hf": 0.53}, "Nb": {"effective_coordination_number": 4.22, "oxygen_bond_angstrom": 1.9, "share_of_its_oxygens_on_Si": 0.11, "share_of_its_oxygens_on_Hf": 0.61}}, "Si_O_Si_bridges": 45, "oxygens_on_one_Si": 6, "O_O_bonds": 0}, "structure_from_the_learned_potentials": {"cell_angstrom": [10.5, 10.5, 29.0], "elements": "Si O O O O Si Si O O O Si O Si O O Si Si O Si Si O O O O O O O Si O O Si O O O O O O O Si O Si Si O O Si O Si O O O O Si O O O O Si O O O Si O O Si O O Si O O Si Si Si O O O O Hf O O Hf Hf O O O O O Hf O O O O O Hf O O O Hf O O O O O O Hf O O Hf Hf Hf O O O O O Hf O O Hf Hf Hf O O Hf O O Hf O O O O Hf Hf O O Hf O Hf O Hf Hf O Hf Hf O O O O O O Nb O O O Nb Mg O O Mg Nb Nb Mg O O Mg O O", "tags": "1111101001001000110101010100110100111100100110101001001000011110010110111121112112111211121211222122111121221212211111122222212121221122221222221111111111111111111111", "positions_angstrom": [[9.413, 1.634, 14.59], [6.947, 7.543, 12.137], [2.108, 8.273, 11.301], [9.04, 7.383, 13.833], [9.203, 2.582, 13.281], [1.683, 9.349, 5.998], [9.077, 7.158, 9.607], [3.358, 4.165, 8.594], [4.925, 0.256, 5.756], [8.735, 8.753, 9.942], [9.61, 0.079, 6.183], [5.833, 0.377, 8.223], [3.032, 1.861, 11.512], [0.012, 7.313, 8.875], [5.95, 8.423, 5.426], [5.747, 9.278, 8.493], [8.288, 2.065, 10.101], [2.626, 2.391, 17.624], [7.364, 8.308, 6.271], [6.62, 0.653, 12.08], [2.105, 6.207, 7.842], [2.723, 3.425, 14.614], [8.967, 1.576, 6.005], [7.924, 10.138, 12.056], [4.511, 8.769, 7.547], [5.651, 8.601, 9.952], [7.072, 8.589, 7.854], [4.584, 9.181, 5.953], [9.363, 0.866, 10.342], [2.341, 0.415, 11.94], [1.116, 0.447, 8.303], [4.268, 2.057, 12.484], [8.209, 4.13, 6.695], [3.106, 8.949, 5.275], [9.133, 6.59, 11.119], [2.463, 5.794, 12.33], [6.867, 1.622, 10.788], [5.46, 10.019, 11.951], [8.014, 2.541, 6.927], [8.266, 6.064, 8.595], [8.304, 6.696, 12.55], [0.682, 6.831, 7.47], [0.907, 7.991, 6.392], [10.474, 9.585, 11.926], [5.71, 8.446, 11.581], [1.533, 2.036, 8.288], [9.117, 9.916, 11.006], [8.243, 2.182, 8.499], [1.426, 5.034, 10.112], [2.145, 10.183, 7.31], [6.48, 2.259, 6.519], [1.481, 9.744, 11.232], [10.131, 0.107, 7.74], [10.202, 5.732, 6.814], [6.502, 1.411, 13.5], [7.892, 6.78, 6.101], [8.597, 5.654, 7.045], [3.987, 2.076, 7.328], [8.492, 9.428, 5.863], [0.083, 4.633, 12.418], [1.503, 4.62, 11.69], [3.607, 6.459, 10.054], [8.784, 3.418, 10.845], [5.31, 1.259, 6.96], [0.48, 10.253, 5.304], [3.48, 1.872, 9.945], [3.064, 2.584, 8.526], [1.261, 10.215, 9.722], [4.431, 7.656, 12.215], [2.675, 5.5, 9.161], [3.129, 7.034, 11.512], [9.13, 3.92, 12.364], [0.494, 1.292, 14.834], [4.602, 3.627, 16.358], [1.931, 9.333, 21.911], [9.042, 0.219, 18.087], [8.77, 6.641, 19.528], [9.882, 8.237, 19.358], [8.929, 9.333, 21.91], [3.538, 9.338, 18.26], [2.066, 6.495, 19.535], [3.681, 9.007, 23.724], [3.826, 7.806, 19.523], [1.827, 8.583, 14.374], [2.007, 3.09, 11.742], [1.926, 1.361, 21.71], [0.009, 4.276, 18.1], [0.168, 5.579, 19.988], [3.733, 5.323, 20.078], [5.43, 4.082, 21.91], [5.817, 2.865, 18.511], [8.931, 4.085, 21.913], [5.525, 6.58, 19.553], [7.227, 0.53, 20.016], [3.679, 1.314, 23.664], [0.179, 6.566, 23.674], [3.681, 10.446, 22.193], [5.323, 10.295, 18.266], [7.18, 6.565, 23.669], [1.931, 4.085, 21.908], [3.542, 8.817, 16.405], [0.232, 0.279, 20.089], [3.564, 0.119, 20.068], [5.305, 1.289, 19.626], [0.182, 3.755, 23.723], [7.06, 7.82, 19.145], [5.43, 7.861, 23.3], [0.179, 10.448, 22.194], [4.743, 2.39, 14.373], [7.178, 3.755, 23.725], [1.823, 10.476, 18.074], [0.179, 9.009, 23.723], [8.928, 1.361, 21.713], [3.657, 2.629, 19.904], [3.865, 3.926, 18.374], [7.144, 5.415, 20.1], [1.743, 7.779, 17.956], [9.132, 1.51, 19.587], [7.188, 3.141, 16.939], [8.929, 7.861, 23.3], [8.931, 6.612, 21.716], [3.681, 6.565, 23.672], [5.429, 2.61, 23.299], [5.427, 1.36, 21.713], [0.179, 1.315, 23.666], [1.96, 1.474, 19.529], [7.178, 9.006, 23.724], [7.415, 9.297, 16.519], [5.428, 6.608, 21.716], [7.024, 4.982, 16.137], [8.93, 2.61, 23.299], [1.929, 7.862, 23.303], [9.26, 5.865, 17.715], [8.62, 3.139, 18.389], [0.18, 5.2, 22.2], [5.431, 9.332, 21.907], [3.681, 5.199, 22.198], [7.18, 1.314, 23.67], [0.075, 9.402, 17.981], [7.18, 5.197, 22.198], [1.928, 6.612, 21.719], [1.93, 2.61, 23.295], [7.181, 10.448, 22.196], [3.68, 3.756, 23.723], [3.374, 1.034, 15.131], [0.37, 2.756, 19.458], [8.571, 2.292, 15.786], [5.004, 5.661, 17.849], [2.024, 4.976, 18.216], [1.913, 2.307, 15.734], [8.089, 5.083, 12.87], [3.637, 6.394, 15.436], [0.49, 3.399, 16.442], [2.026, 7.424, 15.84], [7.247, 9.64, 18.422], [8.814, 0.098, 14.442], [6.09, 1.583, 15.977], [9.402, 6.759, 15.834], [6.922, 10.467, 15.25], [5.157, 5.258, 15.646], [10.215, 9.076, 14.192], [0.775, 6.14, 15.68], [5.298, 4.387, 14.049], [3.616, 9.648, 14.645], [10.336, 8.58, 16.191], [5.588, 9.525, 14.525]]}, "structure_after_r2SCAN": {"cell_angstrom": [10.5, 10.5, 29.0], "elements": "Si O O O O Si Si O O O Si O Si O O Si Si O Si Si O O O O O O O Si O O Si O O O O O O O Si O Si Si O O Si O Si O O O O Si O O O O Si O O O Si O O Si O O Si O O Si Si Si O O O O Hf O O Hf Hf O O O O O Hf O O O O O Hf O O O Hf O O O O O O Hf O O Hf Hf Hf O O O O O Hf O O Hf Hf Hf O O Hf O O Hf O O O O Hf Hf O O Hf O Hf O Hf Hf O Hf Hf O O O O O O Nb O O O Nb Mg O O Mg Nb Nb Mg O O Mg O O", "tags": "1111101001001000110101010100110100111100100110101001001000011110010110111121112112111211121211222122111121221212211111122222212121221122221222221111111111111111111111", "positions_angstrom": [[9.481, 1.652, 14.491], [6.949, 7.551, 12.133], [2.116, 8.285, 11.278], [9.075, 7.409, 13.78], [9.229, 2.586, 13.184], [1.683, 9.349, 5.998], [9.072, 7.17, 9.588], [3.358, 4.165, 8.594], [4.925, 0.256, 5.756], [8.744, 8.772, 9.918], [9.61, 0.079, 6.183], [5.833, 0.377, 8.223], [3.047, 1.87, 11.501], [0.012, 7.313, 8.875], [5.95, 8.423, 5.426], [5.747, 9.278, 8.493], [8.302, 2.092, 10.093], [2.718, 2.449, 17.511], [7.364, 8.308, 6.271], [6.619, 0.666, 12.032], [2.105, 6.207, 7.842], [2.789, 3.464, 14.517], [8.967, 1.576, 6.005], [7.904, 10.131, 12.007], [4.511, 8.769, 7.547], [5.664, 8.598, 9.948], [7.072, 8.589, 7.854], [4.584, 9.181, 5.953], [9.379, 0.896, 10.352], [2.348, 0.427, 11.936], [1.116, 0.447, 8.303], [4.31, 2.059, 12.438], [8.209, 4.13, 6.695], [3.106, 8.949, 5.275], [9.138, 6.609, 11.098], [2.478, 5.81, 12.323], [6.876, 1.649, 10.761], [5.446, 10.044, 11.914], [8.014, 2.541, 6.927], [8.266, 6.064, 8.595], [8.318, 6.711, 12.521], [0.682, 6.831, 7.47], [0.907, 7.991, 6.392], [10.476, 9.597, 11.908], [5.719, 8.462, 11.574], [1.533, 2.036, 8.288], [9.121, 9.931, 10.982], [8.243, 2.182, 8.499], [1.429, 5.037, 10.111], [2.145, 10.183, 7.31], [6.48, 2.259, 6.519], [1.489, 9.755, 11.224], [10.131, 0.107, 7.74], [10.202, 5.732, 6.814], [6.548, 1.432, 13.45], [7.892, 6.78, 6.101], [8.597, 5.654, 7.045], [3.987, 2.076, 7.328], [8.492, 9.428, 5.863], [0.096, 4.661, 12.404], [1.522, 4.632, 11.689], [3.611, 6.463, 10.048], [8.795, 3.465, 10.796], [5.31, 1.259, 6.96], [0.48, 10.253, 5.304], [3.483, 1.865, 9.935], [3.064, 2.584, 8.526], [1.26, 10.217, 9.717], [4.435, 7.68, 12.207], [2.675, 5.5, 9.161], [3.137, 7.049, 11.5], [9.146, 3.949, 12.317], [0.568, 1.331, 14.707], [4.703, 3.667, 16.242], [2.033, 9.387, 21.768], [9.136, 0.273, 17.943], [8.872, 6.689, 19.402], [9.98, 8.281, 19.231], [9.032, 9.387, 21.767], [3.63, 9.387, 18.115], [2.179, 6.543, 19.397], [3.783, 9.061, 23.581], [3.941, 7.846, 19.361], [1.897, 8.622, 14.253], [2.026, 3.101, 11.739], [2.029, 1.414, 21.567], [0.108, 4.321, 17.987], [0.27, 5.617, 19.858], [3.842, 5.369, 19.938], [5.532, 4.135, 21.767], [5.913, 2.914, 18.403], [9.033, 4.139, 21.77], [5.635, 6.618, 19.41], [7.326, 0.575, 19.875], [3.782, 1.368, 23.521], [0.281, 6.62, 23.532], [3.784, 10.5, 22.05], [5.417, 10.342, 18.122], [7.282, 6.619, 23.526], [2.033, 4.138, 21.765], [3.627, 8.872, 16.262], [0.335, 0.316, 19.938], [3.655, 0.158, 19.919], [5.402, 1.331, 19.487], [0.285, 3.809, 23.58], [7.163, 7.865, 19.022], [5.532, 7.914, 23.157], [0.281, 10.502, 22.051], [4.825, 2.429, 14.316], [7.281, 3.809, 23.582], [1.918, 10.538, 17.914], [0.281, 9.062, 23.58], [9.03, 1.415, 21.57], [3.754, 2.673, 19.783], [3.959, 3.963, 18.248], [7.246, 5.455, 19.959], [1.84, 7.846, 17.846], [9.231, 1.554, 19.445], [7.277, 3.192, 16.831], [9.032, 7.915, 23.158], [9.033, 6.666, 21.573], [3.784, 6.618, 23.529], [5.532, 2.663, 23.156], [5.53, 1.414, 21.57], [0.282, 1.368, 23.523], [2.061, 1.519, 19.389], [7.28, 9.06, 23.581], [7.505, 9.289, 16.41], [5.53, 6.662, 21.573], [7.126, 5.017, 16.018], [9.032, 2.663, 23.156], [2.031, 7.916, 23.161], [9.356, 5.902, 17.598], [8.713, 3.188, 18.275], [0.283, 5.254, 22.058], [5.533, 9.385, 21.765], [3.783, 5.252, 22.056], [7.283, 1.368, 23.528], [0.178, 9.454, 17.867], [7.283, 5.251, 22.055], [2.031, 6.666, 21.576], [2.032, 2.664, 23.153], [7.284, 10.502, 22.054], [3.782, 3.81, 23.581], [3.456, 1.074, 15.049], [0.468, 2.791, 19.324], [8.648, 2.316, 15.686], [5.11, 5.695, 17.706], [2.126, 5.038, 18.081], [1.98, 2.342, 15.622], [8.104, 5.101, 12.84], [3.721, 6.437, 15.341], [0.566, 3.433, 16.331], [2.115, 7.474, 15.723], [7.341, 9.683, 18.3], [8.886, 0.119, 14.349], [6.172, 1.606, 15.922], [9.497, 6.809, 15.748], [7.008, 10.502, 15.18], [5.253, 5.316, 15.537], [10.277, 9.101, 14.098], [0.867, 6.191, 15.584], [5.365, 4.417, 13.954], [3.696, 9.701, 14.506], [10.434, 8.627, 16.085], [5.678, 9.564, 14.443]]}, "run_times": ["melt and quench of 2 cells with the learned potential PET-MAD, 64 runs (166 atoms): 3,460 to 5,289 s each on 4 vCPUs (AMD EPYC).", "r²SCAN relaxation, 128 runs (166 atoms): 103 to 1,461 s each on 16 vCPUs (AMD EPYC, Intel Xeon).", "HSE06 single point, 4 runs (166 atoms): 423 to 511 s each on 16 vCPUs (AMD EPYC)."]}